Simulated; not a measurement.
{"material": "Pm-3m FeRh(111) on P6/mmm ZrB₂(0001)", "family": "joints between two conductors", "design": {"substrate": "ZrB2", "film": "FeRh", "fit": 1}, "method": "One abrupt interface between two stoichiometric slabs in vacuum, at 0 K, with the film strained to the substrate. Indices are on the axes of each space group's standard setting. Each crystal was relaxed beforehand in r²SCAN+rVV10 in VASP. The learned potential PET-MAD ranked its faces and endings, and with D3 chose the arrangement, and but for magnetic metals and some other magnets set the film's thinning and inner displacements and each slab's far face, which DFT holds as they are. r²SCAN+rVV10 in our DFT code (PAW, 480 eV, dipole correction) relaxed up to 6 Å on each side of the interface, and the same atoms of each slab alone, for up to three pairs of endings. The values are those of the pair with the highest work of separation less the cost of its two cuts, which is the potential's less what the bare slabs gain in DFT.", "check_against_measurements": {"summary": "The works were compared with published values for 30 pairs. The 6 pairs of solid elements, whose values rest on estimated surface energies, were 0.27 J/m² off (root mean square), but the 24 of a metal on a carbide, nitride or boride, mostly measured as liquid drops and then raised by 28% (the median by which the solid metals' calculated surface energies exceed their liquids' measured surface tensions), were 1.3 J/m² too high on average, and their differences hardly beat predicting none (1.15 against 1.26 J/m²). The work functions of 41 faces, nearly all of elements, were 0.31 eV off, and 0.11 eV too low on average. Works between other compounds, and the distance, are unchecked. About a fifth of the library was added after this comparison: most of its magnets, ordered alloys and semimetals, every crystal of over 24 atoms, and those with Pr, Nd or a noble gas.", "properties": {"work of separation": {"bar": "missed, with an error in a change of 1.18 J/m², against a bar of 0.45 and 1.44 for predicting no change", "least_change_taken_as_resolved": "1.45 J/m²"}, "contact potential": {"bar": "missed, with an error in a change of 0.41 eV, against a bar of 0.30 and 0.82 for predicting no change", "least_change_taken_as_resolved": "0.45 eV"}}}, "warnings": ["r²SCAN often makes a magnetic metal's moments too large, as it may FeRh's.", "Nothing tests how far the two crystals would react in time, or whether this interface could be grown. Other faces, endings or oxygen contents can give very different values."], "caution": "Some of these results are doubtful; see the notes after them.", "substrate": {"formula": "ZrB2", "space_group": "P6/mmm", "lattice_lengths_A": [3.165, 3.165, 3.547], "face": "(0001)", "cells_in_the_ending": 1, "outer_planes_before_relaxing": "B₂, Zr at 1.8 Å", "on_the_relaxed_bare_face": "each element's outermost atom lies at a depth of 0.0 Å for B and 1.6 Å for Zr", "bare_work_function_eV": 6.17}, "film": {"formula": "FeRh", "space_group": "Pm-3m", "lattice_lengths_A": [2.984, 2.984, 2.984], "face": "(111)", "cells_in_the_ending": 1, "outer_planes_before_relaxing": "Rh, Fe at 0.9 Å, Rh at 1.7 Å, Fe at 2.6 Å", "on_the_relaxed_bare_face": "each element's outermost atom lies at a depth of 0.0 Å for Rh and 0.7 Å for Fe", "note": "The lattice lengths are the unstrained crystal's, and the bare levels the strained film's.", "bare_work_function_eV": 4.71}, "fit": "4 cells of FeRh(111) on 7 of ZrB₂(0001), with [1-10] along [5-4-10], in 60.7 Å² and 140 atoms; the film is strained by −0.8% and −0.8% in the plane and +0.9% along its normal", "values": {"work_of_separation_J_per_m2": 4.82, "shortest_distance_across_A": 1.98, "contact_potential_eV": -1.46}, "standard_errors": {}, "definitions": {"work_of_separation_J_per_m2": "The energy to part the interface into two relaxed slabs, with the film still strained.", "shortest_distance_across_A": "The shortest distance between an atom of the substrate and one of the film.", "contact_potential_eV": "The film's work function less the substrate's, on the bare faces that join."}, "search": ["the learned potential PET-MAD, with D3's dispersion, relaxed 32 placings of 4 pairs of endings, and has a work of separation of 4.32 J/m² for this one", "ZrB₂ ends, before relaxing and in one cell of its face, in B₂, Zr at 1.8 Å", "FeRh ends, before relaxing and in one cell of its face, in Rh, Fe at 0.9 Å, Rh at 1.7 Å, Fe at 2.6 Å", "the potential has no spin, and was given V in place of Fe", "in the search, magnetic FeRh kept its bulk's structure throughout"], "other_endings": ["in the same DFT with ZrB₂ ending in Zr, B₂ at 1.8 Å, which ranks 0.19 J/m² behind: contact potential +0.02 eV and work of separation 4.63 J/m², with a bare work function of 4.69 eV for ZrB₂ and Rh–Zr nearest across (its joined cell's furthest atom, of Rh, moved 0.29 Å)", "in the same DFT with FeRh ending in Fe, Rh at 0.9 Å, Fe at 1.7 Å, Rh at 2.6 Å, which ranks 0.72 J/m² behind: contact potential −2.12 eV and work of separation 4.04 J/m², with a bare work function of 4.05 eV for FeRh and Fe–B nearest across (its joined cell's furthest atom, of Fe, moved 0.23 Å)"], "bonding": "shortest distance across 1.98 Å (Rh–B, the film's atom first); contacts within 1.17 times their covalent radii and 0.7 Å of both atoms' shortest: Rh–B 21.4 per nm² at 1.98–2.46 Å, Fe–B 9.9 per nm² at 2.44–2.47 Å", "magnetism": ["bulk FeRh is ferromagnetic, with 3.4 µB on Fe and 1.1 µB on Rh and 4.4 µB for each formula unit, which came lowest from 4 collinear starts in VASP's r²SCAN before it was relaxed, by 55 meV for each magnetic atom; longer and non-collinear orders weren't tried, and the real crystal's may differ", "in our DFT code's spheres, which differ from VASP's, its magnetic atoms nearest the interface have 3.3 to 3.6 µB on Fe, against 3.4 µB on Fe at the bare face; inside the slab they have 3.4 µB on Fe", "with spins started as in the bulk, the joined cell has 113.9 µB, and its parts 124.8"], "moments_of_the_structures_atoms_bohr_magnetons": [-0.31, -0.0, -0.0, 0.01, 0.0, 0.0, 0.0, -0.0, 0.0, 0.01, -0.01, 0.01, -0.32, -0.0, -0.0, 0.01, 0.0, 0.0, 0.0, -0.0, 0.0, 0.01, -0.0, 0.03, -0.32, -0.0, -0.0, 0.01, 0.0, 0.0, 0.0, -0.0, 0.0, 0.01, -0.0, -0.0, -0.32, -0.0, -0.0, 0.01, 0.0, 0.0, 0.0, -0.0, 0.0, 0.01, 0.01, 0.01, -0.32, -0.0, -0.0, 0.01, 0.0, 0.0, 0.0, 0.0, -0.0, 0.01, 0.03, -0.0, -0.31, -0.0, -0.0, 0.01, 0.0, 0.0, 0.0, 0.0, 0.0, 0.01, 0.01, -0.0, -0.32, -0.0, -0.0, 0.01, 0.0, 0.0, 0.0, -0.0, 0.0, 0.01, 0.01, 0.01, 3.52, 0.99, 3.41, 1.08, 3.45, 1.09, 3.43, 1.11, 3.43, 1.07, 3.41, 1.04, 3.55, 0.53, 3.52, 0.99, 3.41, 1.08, 3.45, 1.09, 3.42, 1.12, 3.43, 1.09, 3.41, 1.05, 3.31, 0.53, 3.52, 0.99, 3.41, 1.08, 3.44, 1.09, 3.42, 1.12, 3.43, 1.09, 3.37, 0.96, 3.31, 0.64, 3.52, 0.99, 3.41, 1.08, 3.45, 1.09, 3.42, 1.11, 3.43, 1.09, 3.41, 1.04, 3.3, 0.53], "structure": {"cell_A": [[-1.582, 8.222, 0.0], [-6.329, -5.481, 0.0], [0.0, 0.0, 38.4]], "symbols": "Zr B B Zr B B Zr B B Zr B B Zr B B Zr B B Zr B B Zr B B Zr B B Zr B B Zr B B Zr B B Zr B B Zr B B Zr B B Zr B B Zr B B Zr B B Zr B B Zr B B Zr B B Zr B B Zr B B Zr B B Zr B B Zr B B Zr B B Zr B B Fe Rh Fe Rh Fe Rh Fe Rh Fe Rh Fe Rh Fe Rh Fe Rh Fe Rh Fe Rh Fe Rh Fe Rh Fe Rh Fe Rh Fe Rh Fe Rh Fe Rh Fe Rh Fe Rh Fe Rh Fe Rh Fe Rh Fe Rh Fe Rh Fe Rh Fe Rh Fe Rh Fe Rh", "substrate_atoms": 84, "positions_from_the_learned_potential_A": [[-4.75, -2.74, 6.57], [-4.75, -0.92, 8.27], [-3.17, -1.83, 8.27], [-4.75, -2.74, 10.08], [-4.75, -0.91, 11.84], [-3.16, -1.83, 11.84], [-4.75, -2.74, 13.61], [-4.75, -0.92, 15.38], [-3.17, -1.83, 15.37], [-4.76, -2.75, 17.17], [-4.76, -0.89, 19.0], [-3.16, -1.86, 18.85], [-6.33, 0.0, 6.57], [-6.33, 1.82, 8.27], [-4.75, 0.91, 8.27], [-6.33, -0.0, 10.08], [-6.33, 1.83, 11.84], [-4.75, 0.91, 11.84], [-6.33, 0.0, 13.61], [-6.33, 1.83, 15.38], [-4.75, 0.91, 15.36], [-6.35, 0.02, 17.11], [-6.3, 1.83, 18.99], [-4.74, 0.91, 18.59], [-3.17, 0.0, 6.57], [-3.17, 1.82, 8.27], [-1.58, 0.91, 8.27], [-3.17, -0.0, 10.08], [-3.16, 1.83, 11.84], [-1.58, 0.91, 11.84], [-3.16, 0.0, 13.61], [-3.16, 1.83, 15.38], [-1.57, 0.92, 15.38], [-3.17, -0.02, 17.11], [-3.18, 1.81, 19.0], [-1.62, 0.88, 18.97], [-4.75, 2.74, 6.57], [-4.75, 4.56, 8.27], [-3.17, 3.65, 8.27], [-4.75, 2.74, 10.08], [-4.75, 4.57, 11.84], [-3.16, 3.65, 11.84], [-4.75, 2.74, 13.61], [-4.75, 4.57, 15.36], [-3.15, 3.65, 15.37], [-4.72, 2.75, 17.11], [-4.66, 4.54, 18.75], [-3.13, 3.67, 18.84], [-0.0, 0.0, 6.57], [-6.33, -3.66, 8.27], [-6.33, 3.65, 8.27], [-0.0, -0.0, 10.08], [-6.33, -3.65, 11.84], [-6.33, 3.65, 11.84], [0.0, 0.0, 13.61], [-6.33, -3.65, 15.38], [-6.33, 3.66, 15.38], [-0.0, 0.02, 17.17], [-6.33, -3.66, 18.93], [-6.28, 3.63, 18.97], [-1.59, 2.74, 6.57], [-1.58, 4.56, 8.27], [-6.33, -1.83, 8.27], [-1.58, 2.74, 10.08], [-1.58, 4.57, 11.84], [-6.33, -1.83, 11.84], [-1.58, 2.74, 13.61], [-1.58, 4.56, 15.36], [-6.33, -1.83, 15.38], [-1.57, 2.74, 17.17], [-1.6, 4.65, 18.75], [-6.34, -1.78, 18.97], [-3.17, 5.48, 6.57], [-1.58, -0.92, 8.27], [-1.58, 6.39, 8.27], [-3.17, 5.48, 10.08], [-1.58, -0.91, 11.84], [-1.58, 6.39, 11.84], [-3.16, 5.48, 13.61], [-1.58, -0.91, 15.36], [-1.58, 6.41, 15.37], [-3.16, 5.48, 17.08], [-1.65, -0.97, 18.75], [-1.61, 6.41, 18.84], [-3.17, 5.47, 31.83], [-1.58, 3.65, 30.96], [-3.17, -0.92, 30.1], [-3.17, 5.47, 29.23], [-1.58, 3.65, 28.36], [-3.17, -0.92, 27.49], [-3.17, 5.47, 26.62], [-1.58, 3.65, 25.75], [-3.17, -0.92, 24.88], [-3.17, 5.47, 24.01], [-1.58, 3.65, 23.14], [-3.17, -0.92, 22.27], [-3.17, 5.47, 21.4], [-1.58, 3.65, 20.53], [-2.37, 1.36, 31.83], [-0.79, -0.46, 30.96], [-3.96, 3.19, 30.1], [-2.37, 1.36, 29.23], [-0.79, -0.46, 28.36], [-3.96, 3.19, 27.49], [-2.37, 1.36, 26.62], [-0.79, -0.46, 25.75], [-3.96, 3.19, 24.88], [-2.37, 1.36, 24.01], [-0.79, -0.46, 23.14], [-3.96, 3.19, 22.27], [-2.37, 1.36, 21.4], [-0.79, -0.46, 20.53], [-6.33, 2.73, 31.83], [-4.75, 0.91, 30.96], [-6.33, -3.66, 30.1], [-6.33, 2.73, 29.23], [-4.75, 0.91, 28.36], [-6.33, -3.66, 27.49], [-6.33, 2.73, 26.62], [-4.75, 0.91, 25.75], [-6.33, -3.66, 24.88], [-6.33, 2.73, 24.01], [-4.75, 0.91, 23.14], [-6.33, -3.66, 22.27], [-6.33, 2.73, 21.4], [-4.75, 0.91, 20.53], [-5.54, -1.38, 31.83], [-3.96, -3.2, 30.96], [-7.12, 0.45, 30.1], [-5.54, -1.38, 29.23], [-3.96, -3.2, 28.36], [-7.12, 0.45, 27.49], [-5.54, -1.38, 26.62], [-3.96, -3.2, 25.75], [-7.12, 0.45, 24.88], [-5.54, -1.38, 24.01], [-3.96, -3.2, 23.14], [-7.12, 0.45, 22.27], [-5.54, -1.38, 21.4], [-3.96, -3.2, 20.53]], "relaxed_positions_A": [[-4.75, -2.74, 6.57], [-4.75, -0.92, 8.27], [-3.17, -1.83, 8.27], [-4.75, -2.74, 10.08], [-4.75, -0.91, 11.84], [-3.16, -1.83, 11.84], [-4.75, -2.74, 13.61], [-4.75, -0.92, 15.38], [-3.17, -1.83, 15.37], [-4.75, -2.75, 17.19], [-4.75, -0.89, 18.98], [-3.15, -1.85, 18.86], [-6.33, 0.0, 6.57], [-6.33, 1.82, 8.27], [-4.75, 0.91, 8.27], [-6.33, -0.0, 10.08], [-6.33, 1.83, 11.84], [-4.75, 0.91, 11.84], [-6.33, 0.0, 13.61], [-6.33, 1.83, 15.38], [-4.75, 0.92, 15.36], [-6.34, 0.0, 17.13], [-6.31, 1.81, 18.98], [-4.75, 0.92, 18.66], [-3.17, 0.0, 6.57], [-3.17, 1.82, 8.27], [-1.58, 0.91, 8.27], [-3.17, -0.0, 10.08], [-3.16, 1.83, 11.84], [-1.58, 0.91, 11.84], [-3.16, 0.0, 13.61], [-3.16, 1.82, 15.38], [-1.58, 0.92, 15.39], [-3.16, -0.01, 17.13], [-3.19, 1.82, 18.98], [-1.61, 0.89, 18.95], [-4.75, 2.74, 6.57], [-4.75, 4.56, 8.27], [-3.17, 3.65, 8.27], [-4.75, 2.74, 10.08], [-4.75, 4.57, 11.84], [-3.16, 3.65, 11.84], [-4.75, 2.74, 13.61], [-4.76, 4.57, 15.37], [-3.16, 3.65, 15.37], [-4.74, 2.75, 17.13], [-4.67, 4.55, 18.79], [-3.15, 3.68, 18.86], [-0.0, 0.0, 6.57], [-6.33, -3.66, 8.27], [-6.33, 3.65, 8.27], [-0.0, -0.0, 10.08], [-6.33, -3.65, 11.84], [-6.33, 3.65, 11.84], [0.0, 0.0, 13.61], [-6.33, -3.66, 15.39], [-6.33, 3.66, 15.39], [-0.01, 0.0, 17.19], [-6.33, -3.65, 18.96], [-6.3, 3.64, 18.94], [-1.59, 2.74, 6.57], [-1.58, 4.56, 8.27], [-6.33, -1.83, 8.27], [-1.58, 2.74, 10.08], [-1.58, 4.57, 11.84], [-6.33, -1.83, 11.84], [-1.58, 2.74, 13.61], [-1.58, 4.56, 15.37], [-6.33, -1.83, 15.39], [-1.58, 2.74, 17.19], [-1.61, 4.64, 18.79], [-6.33, -1.79, 18.95], [-3.17, 5.48, 6.57], [-1.58, -0.92, 8.27], [-1.58, 6.39, 8.27], [-3.17, 5.48, 10.08], [-1.58, -0.91, 11.84], [-1.58, 6.39, 11.84], [-3.16, 5.48, 13.61], [-1.58, -0.91, 15.37], [-1.58, 6.4, 15.37], [-3.17, 5.48, 17.09], [-1.64, -0.97, 18.79], [-1.61, 6.39, 18.85], [-3.16, 5.47, 31.66], [-1.58, 3.65, 30.79], [-3.16, -0.92, 29.92], [-3.16, 5.47, 29.06], [-1.58, 3.65, 28.19], [-3.16, -0.92, 27.32], [-3.16, 5.47, 26.45], [-1.58, 3.65, 25.59], [-3.16, -0.93, 24.7], [-3.17, 5.47, 23.81], [-1.57, 3.66, 22.97], [-3.18, -0.96, 22.16], [-3.17, 5.47, 20.96], [-1.61, 3.38, 20.47], [-2.37, 1.36, 31.66], [-0.79, -0.47, 30.79], [-3.95, 3.19, 29.92], [-2.37, 1.36, 29.06], [-0.79, -0.47, 28.19], [-3.95, 3.19, 27.32], [-2.37, 1.36, 26.45], [-0.8, -0.47, 25.59], [-3.96, 3.2, 24.7], [-2.37, 1.37, 23.86], [-0.82, -0.46, 22.97], [-3.92, 3.19, 22.16], [-2.38, 1.23, 21.24], [-0.56, -0.37, 20.47], [-6.33, 2.73, 31.66], [-4.75, 0.9, 30.79], [-6.33, -3.66, 29.92], [-6.33, 2.73, 29.06], [-4.75, 0.9, 28.19], [-6.33, -3.66, 27.32], [-6.33, 2.73, 26.45], [-4.75, 0.9, 25.62], [-6.33, -3.67, 24.72], [-6.34, 2.73, 23.86], [-4.75, 0.9, 23.08], [-6.33, -3.66, 22.17], [-6.22, 2.8, 21.24], [-4.76, 0.9, 20.63], [-5.54, -1.38, 31.66], [-3.95, -3.21, 30.79], [-7.12, 0.45, 29.92], [-5.54, -1.38, 29.06], [-3.95, -3.21, 28.19], [-7.12, 0.45, 27.32], [-5.54, -1.38, 26.45], [-3.95, -3.21, 25.59], [-7.13, 0.44, 24.7], [-5.53, -1.4, 23.86], [-3.95, -3.23, 22.97], [-7.15, 0.48, 22.16], [-5.65, -1.31, 21.24], [-4.17, -3.05, 20.47]], "largest_force_eV_per_A": 0.334}, "notes_on_the_results": {"warnings": ["Real FeRh is ferromagnetic only above about 370 K, and an antiferromagnet below that (Barton et al., Sci. Rep. 7, 44397).", "Relaxation hadn't settled in the joined cell (0.33 eV/Å)."]}, "run_times": ["structure search with the learned potential PET-MAD and D3 (140 atoms): 143 s on 16 vCPUs (Intel Xeon).", "r²SCAN+rVV10 relaxation of a slab in our DFT code, 8 runs (56 to 140 atoms): 25 to 4,678 s each on 16 vCPUs (AMD EPYC).", "r²SCAN+rVV10 single point of a slab in our DFT code, 3 runs (140 atoms): 302 to 1,839 s each on 60 vCPUs (AMD EPYC, Intel Xeon).", "r²SCAN+rVV10 single point of a slab in our DFT code, 4 runs (56 to 84 atoms): 25 to 146 s each on 16 vCPUs (AMD EPYC).", "r²SCAN+rVV10 relaxation of a slab in our DFT code, 2 runs (140 atoms): 4,501 to 5,199 s each on 16 vCPUs (AMD EPYC, Intel Xeon)."]}